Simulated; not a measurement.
{"title": "GaH(g) → GaH*, on H-covered AlN(000-1)", "sort": "adsorption of a growth species", "process": "epitaxy on AlN from the vapour, or its doping, pretreatment or contamination", "equation": "GaH(g) → GaH*", "surface": "H-covered AlN(000-1): the face that ends in N. Three top atoms in four bear H. In the equation, * marks a group on the surface.", "molecules": ["gallium monohydride"], "series": [{"series": "adsorption of a growth species, as the reaction changes (crystal: AlN; face: (000-1); cover: H; with one top atom in four uncovered)", "what_changes": "the reaction", "here": "GaH(g) → GaH*"}, {"series": "adsorption of a growth species, as the crystal changes (reaction: GaH(g) → GaH*; face: (000-1); cover: H; with one top atom in four uncovered)", "what_changes": "the crystal", "here": "AlN"}, {"series": "adsorption of a growth species, as the face changes (reaction: GaH(g) → GaH*; crystal: AlN; cover: H)", "what_changes": "the face", "here": "(000-1), with one top atom in four uncovered"}], "method": {"slab": "The slab has 8 atomic layers, and was built at the bulk's r²SCAN+rVV10 lattice constants. Its lowest two layers are held, as is the underside's ending of H on three dangling bonds in four and NH₃ on the fourth. The top's reconstruction and cover were chosen, and weren't tested against others. For this record DFT relaxed all but the 45 held atoms of the slab's 126 (Al₄₈N₅₁H₂₇), in a periodic cell of 10.75 by 10.75 Å at 120° (1.00 nm²) that is 25 Å high. Any DFT that went into making the slab beforehand, as for its lattice constants, was done in our DFT code, another plane-wave PAW code.", "dft": "Plane-wave PAW DFT in VASP 6.6.1, with a cutoff of 500 eV, a 2×2 mesh of k-points shifted from Γ by 0.5 and 0.5 of a step, Gaussian smearing of 0.02 eV and a dipole correction. Each gas is one molecule in a box, at the same cutoff. The PAW datasets are VASP's Al, Ga_d, H_GW and N_GW_new, whose projectors are applied in real space on slabs. Structures were converged on r²SCAN+rVV10's own forces, to 0.03 eV/Å unless a doubt says otherwise, by our optimiser, in which a learned potential only chooses the next point. Each energy is then a single point from a fresh start, with its total moment held at a whole number. Where a closed shell on a slab had orbitals that polarise easily, or a narrow gap, a start with opposed moments was tried too, and a triplet if that won, if the gap was narrow or, in r²SCAN+rVV10, if one atom had filled and empty levels close together. A molecule with a small gap was tried at other total moments. Other methods began from r²SCAN+rVV10's moments, and on a slab kept an open shell's total. The lowest state is given, and that search can miss a lower one. The values in HSE06-D3(BJ), rev-vdW-DF2 and RPBE are such single points on r²SCAN+rVV10's structures, and not those methods' own minima or saddles. RPBE has no dispersion term, so can put a state that dispersion binds, as it does a large adsorbed molecule, far too high. Short launches in RPBE start each run, seed its spins, and print the charges of r²SCAN+rVV10's orbitals, which they then hold still. Their energies and forces, of which VASP can warn, aren't used.", "search": "Where a state's sites or forms were searched, that was done with the potential PET-MAD (PET-MAD-S 1.6, learned from r²SCAN without spin), with D3(BJ) added. DFT relaxed the lowest few, and its lowest is given, passing over any that were seen to have split or swapped atoms. A lower form may exist."}, "known_errors": ["This sort of step hasn't been checked against measurements. Where 17 of our saddles' energies from the gas were set against experiments, mostly for small molecules on silicon and metals, r²SCAN+rVV10 was off by 0.38 eV on average (70% of their mean size), and too low in 16. On the same structures the error was 0.30 eV (55%) in rev-vdW-DF2, 0.28 eV (51%) in RPBE. These checks, and any counts of repeated searches, are from calculations in our DFT code, another code. On our DFT code's structures for 81 cases, VASP's barriers and energies differed from that code's by a mean 0.016 eV in r²SCAN+rVV10 (1.4% of their mean size), by 0.009 eV or less in HSE06-D3(BJ) and RPBE (under 1%), and by 0.031 eV in rev-vdW-DF2 (3%). In the 38 quickest of 64 cases that were repeated whole, r²SCAN+rVV10's values differed by a median 0.013 eV (1%). But three of those searches ended with another path or site, and had values up to fourfold, or 1.5 eV, apart.", "In our DFT code, a finer k-mesh moved barriers and reaction energies by under 0.01 eV on average (under 1%), and by 0.17 eV at most.", "Energies are electronic ones, extrapolated to no smearing, with no zero-point, thermal or entropy terms and no spin–orbit coupling. They hold for this slab and coverage, and the slab's size wasn't varied for this case."], "values": [{"quantity": "adsorption energy", "definition": "The energy with the molecule in the lowest place that was found, less that of the surface and the molecule apart, so it's negative where it binds. No path from the gas was calculated. Forms in which it takes a covering atom from the surface, which can lie lower, were passed over.", "eV": {"r²SCAN+rVV10": -1.58, "HSE06-D3(BJ)": -1.63, "rev-vdW-DF2": -1.37, "RPBE": -0.8}, "agreement": "The slab's 3 methods with dispersion agree on the sign, and span 0.26 eV, or 16% of r²SCAN+rVV10's value. RPBE, without dispersion, has the same sign as r²SCAN+rVV10."}], "notes": ["HSE06-D3(BJ)'s exact exchange is on VASP's coarser grid (PRECFOCK = Fast). "], "states": {"about": "All of these are r²SCAN+rVV10's, unless a key names another method. An atom's number is its place in the cell, and a bonded neighbour is any atom within about 1.3 times the sum of the covalent radii, which at a saddle can be a mere contact. A slab's gap and edges are those of the whole thin slab at its k-points, surface states and underside included, so they aren't the material's own. Those points omit Γ, so they can overstate even the slab's gap, and serve only to compare states. Where a molecule has no bound empty level, its LUMO is a state of its box. The dipole is the whole cell's, and is positive where its positive end is on top. Bader's charges are from VASP's smooth valence density, in basins that critic2 found, and in tests lay up to 0.23 e from those of our DFT code (about 6% of Si's, and 10% of H's). ", "each": [{"state": "the surface", "formula": "Al₄₈N₅₁H₂₇", "forms_relaxed_by_dft": 1, "gap_eV": {"r²SCAN+rVV10": 3.59, "HSE06-D3(BJ)": 4.05}, "band_edges_from_the_vacuum_eV": {"r²SCAN+rVV10": {"highest_filled": -4.28, "lowest_empty": -0.7}, "HSE06-D3(BJ)": {"highest_filled": -4.8, "lowest_empty": -0.75}}, "dipole_e_Å": 1.01}, {"state": "GaH in the gas", "formula": "GaH", "bonded_neighbours_Å": {"Ga1": "H2 1.67", "H2": "Ga1 1.67"}, "bader_charges_e": {"Ga1": 0.49, "H2": -0.49}, "homo_lumo_gap_eV": {"r²SCAN+rVV10": 3.0, "HSE06-D3(BJ)": 3.51}}, {"state": "GaH on the surface", "formula": "Al₄₈GaN₅₁H₂₈", "forms_relaxed_by_dft": 3, "bonded_neighbours_Å": {"Ga127": "H128 1.71, N10 2.11", "H128": "Ga127 1.71"}, "bader_charges_e": {"Ga127": 0.41, "H128": -0.52}, "gap_eV": {"r²SCAN+rVV10": 2.18, "HSE06-D3(BJ)": 2.71}, "band_edges_from_the_vacuum_eV": {"r²SCAN+rVV10": {"highest_filled": -4.49, "lowest_empty": -2.31}, "HSE06-D3(BJ)": {"highest_filled": -4.74, "lowest_empty": -2.02}}, "dipole_e_Å": 0.36, "positions_Å": "N10 -3.59 -3.10 16.33; Ga127 -3.66 -3.10 18.45; H128 -1.96 -3.12 18.53"}]}, "run_times": ["relaxations with the learned potential PET-MAD and D3(BJ) (128 atoms): 159 s on 8 vCPUs (AMD EPYC).", "r²SCAN+rVV10 relaxation in VASP, with the learned potential PET-MAD choosing the steps, 4 runs (126 to 128 atoms): 566 to 807 s each on 32 vCPUs (AMD EPYC).", "r²SCAN+rVV10 single point in VASP, after a rough start in RPBE, 4 runs (126 to 128 atoms): 408 to 833 s each on 32 vCPUs (AMD EPYC).", "rev-vdW-DF2 single point in VASP, after a rough start in RPBE, 2 runs (126 to 128 atoms): 358 to 373 s each on 16 vCPUs (Intel Xeon).", "RPBE single point in VASP, after a rough start in RPBE, 2 runs (126 to 128 atoms): 262 to 416 s each on 16 vCPUs (AMD EPYC, Intel Xeon).", "HSE06-D3(BJ) single point in VASP, after a rough start in RPBE, 2 runs (126 to 128 atoms): 1,547 to 3,346 s each on 32 vCPUs (AMD EPYC).", "r²SCAN+rVV10 relaxation of a molecule in VASP, with the learned potential PET-MAD choosing the steps (2 atoms): 307 s on 8 vCPUs (AMD EPYC).", "r²SCAN+rVV10 single point of a molecule in VASP, after a rough start in RPBE (2 atoms): 197 s on 8 vCPUs (AMD EPYC).", "rev-vdW-DF2 single point of a molecule in VASP, after a rough start in RPBE (2 atoms): 220 s on 8 vCPUs (AMD EPYC).", "RPBE single point of a molecule in VASP, after a rough start in RPBE (2 atoms): 93 s on 8 vCPUs (Intel Xeon).", "HSE06-D3(BJ) single point of a molecule in VASP, after a rough start in RPBE (2 atoms): 178 s on 8 vCPUs (AMD EPYC)."]}